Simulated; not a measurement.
{"formula": "Sc2N", "space_group": "P6_3mc", "property": "band gap", "method": {"name": "HSE06, without phonons or spin–orbit coupling", "program": "dft", "known_error": "In our tests HSE06 left no gap in two magnets that are measured to have one of about 1 eV or more."}, "notes": ["The calculation keeps the crystal's symmetry, so it could miss a gap that needs orbitals or charges to order, or atoms to pair."], "caution": "The crystal's structure or ground state is in some doubt; see the notes after the results.", "structure": {"cell": {"a": 3.221, "c": 10.721}, "sites": [["Sc", "2a", 0, 0, 0], ["Sc", "2b", "1/3", "2/3", 0.2276], ["N", "2b", "1/3", "2/3", 0.6111]], "relaxed_in": "r²SCAN", "starting_structure": "a calculated one from the Alexandria database"}, "values": {"band_gap_eV": 0.0, "sizes_of_the_largest_moments_within_atomic_spheres_μB": {"Sc": 0.2}}, "ground_state": {"method": "r²SCAN", "program": "dft", "energy_above_hull_meV_per_atom": 51, "band_gap_eV": 0.0, "magnetic_order": "antiferromagnetic"}, "notes_on_the_results": {"notes": ["The remaining notes are on the crystal's structure and ground state.", "DFT often gives a metal weak moments that the real one lacks, so this one's may not be real."]}, "run_times": {"this_property": ["HSE06 single point with band energies (6 atoms, 243 k-points, bands at 9 k-points, spin-polarised): 5.4 min on 16 vCPUs (AMD EPYC)."]}}